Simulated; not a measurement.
{"formula": "Ti5MnCo6", "space_group": "Cmmm", "property": "magnetocrystalline anisotropy and orbital moments", "method": {"name": "r²SCAN with spin–orbit coupling, in the projected form, by second variation, summed by tetrahedra, without the spins' canting", "program": "dft", "known_error": "On 20 ferromagnetic metals in our tests, given their measured structures and orders, it had the measured easy direction for 16 and the anisotropy constant within a factor of two for 10, but another order can reverse its sign. r²SCAN has no unique form for spins that can tilt. On 60 random magnets with small cells, in the DFT code but with smearing, older PAW data and coarser k-meshes, the spin–orbit part in its multicollinear form, which we trust less, differed from the projected form's by a median of 21%, and had the other sign for 6."}, "notes": ["The anisotropy field is 2K/M, the magnetic hardness is √(K/μ₀M²), and the bound on the energy product is for a coercivity as large as that field.", "The anisotropy is for 0 K, and includes the dipolar energy. We haven't tested the orbital moments against measurements.", "An element's sites are numbered as they come in the structure.", "The remaining notes are on the crystal's structure and ground state.", "r²SCAN puts the magnetic metals Cr, Fe and Co too low in energy beside many of their compounds, so one that has been made can seem unstable, most of all where that element is among its competing phases.", "r²SCAN can give a metal moments that are too large, or that the real one lacks, and can choose the wrong order."], "values": {"anisotropy_constant_MJ_per_m3": 0.011, "anisotropy_energy_meV_per_magnetic_atom": 0.0016, "easy_axis": "a", "hard_axis": "c", "direction_is_clear_of_the_k_point_error": true, "anisotropy_field_T": 0.044, "magnetic_hardness_parameter": 0.18, "bound_on_the_energy_product_kJ_per_m3": 21, "spin_magnetisation_T": 0.64, "orbital_moments_μB": {"spins along a": {"Ti1": -0.012, "Ti2": -0.012, "Ti3": -0.013, "Mn": 0.013, "Co1": 0.042, "Co2": 0.042}, "spins along b": {"Ti1": -0.013, "Ti2": -0.013, "Ti3": -0.015, "Mn": 0.014, "Co1": 0.044, "Co2": 0.042}}}, "structure": {"cell": {"a": 4.201, "b": 12.599, "c": 5.938}, "sites": [["Ti", "2a", 0, 0, 0], ["Ti", "4i", 0, 0.3328, 0], ["Ti", "4j", 0, 0.3376, 0.5], ["Mn", "2d", 0, 0, 0.5], ["Co", "4l", 0, 0.5, 0.2456], ["Co", "8n", 0, 0.1686, 0.2501]], "relaxed_in": "r²SCAN", "starting_structure": "a calculated one from the Alexandria database"}, "ground_state": {"method": "r²SCAN", "program": "dft", "energy_above_hull_meV_per_atom": 3, "magnetic_order": "ferromagnetic"}, "notes_on_the_results": {"notes": ["Spin–orbit coupling is added to the collinear state by second variation. In r²SCAN the spin moments within atomic spheres are Ti1 −0.29, Ti2 −0.33, Ti3 −0.40, Mn 3.58, Co1 1.42, Co2 1.39 μB. The magnetic atoms are taken to be those of Mn, Co1 and Co2.", "The easiest direction is a. Spins along b cost 0.0016 meV per magnetic atom more, and along c, the hardest, 0.0036. The barrier between the first two is K = 0.0111 MJ/m³, to within about 0.0030 from the k-points and how they are summed.", "In meV per magnetic atom, the energy along b less that along a is made of −0.0015 from spin–orbit coupling in second variation with smearing, −0.0004 from removing the smearing and +0.0035 from the dipolar fields between the atoms (without a sample's shape). Half the change in each element's spin–orbit energy is Ti +0.0007, Mn +0.0004, Co −0.0027. That splits what two elements cause together equally between them, and would add up to the first part if second order were exact.", "Orbital moments are means over a site's atoms, projected on orthogonalised (Löwdin) atomic orbitals, in second variation, and positive where parallel to the atom's spin.", "The dipolar part is summed over the spin density of the run without spin–orbit coupling. It leaves out each atom's field on itself, taking an atom to be all the points that lie nearest to it.", "In its projected form, r²SCAN sees the spin density only along the direction that is being tested, so a tilt of the spins away from that direction has no exchange field. Symmetry lets the spins cant when they lie along some of these directions. The projected form leaves out the energy of that canting, which can exceed the whole anisotropy, and reverse its sign.", "The finest k-mesh has 2,400 points. The directions' energies are summed on it by tetrahedra, which have no smearing but converge more slowly with the k-mesh. The density, the spin and orbital moments and the elements' shares have a Gaussian smearing of 0.1 eV. The PAW data and the cutoff, of 561 eV, are the defaults of the DFT code."]}, "run_times": {"this_property": ["r²SCAN single point (12 atoms, 300 k-points, spin-polarised): 25 s on 8 vCPUs (Intel Xeon).", "NumPy and SciPy, dipolar sum over the spin density: 5 s on 8 vCPUs (Intel Xeon).", "r²SCAN single point with force-theorem magnetic anisotropy, continued from the converged state (12 atoms, 300 k-points, 2,400-point k-mesh for the non-self-consistent bands, spin-polarised): 3.7 min on 8 vCPUs (Intel Xeon).", "Together these used 34 vCPU-minutes."]}}